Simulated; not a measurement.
{"formula": "Ba8Ni2Rh", "space_group": "C2/m", "property": "magnetic ground state among collinear orders", "method": {"name": "r²SCAN+rVV10", "program": "dft", "known_error": "On metals of V to Ni other than oxides and halides in our tests, it told rightly whether a magnet has a net moment or is an antiferromagnet in 82 of 96, made strong magnets' net moments 14% too large on average, and gave moments to 13 of 22 that have no magnetic order. Its competing phases and elements may have used any of our builds. Put on one zero, their energies agreed within 0.13 meV per atom in nine of ten, but about one magnetic run in fifty ended in another state."}, "notes": ["The moments are spins alone, and a site's is that within a sphere whose radius is about 0.4 of its atom's shortest bond.", "A label such as Ba2 counts that element's sites, in the structure's order.", "Plain r²SCAN's moments in the antiferromagnetic metals that we tested were about right where the measured ones are large, but 1 to 2 μB too high where those are about 2 μB or less. Plain r²SCAN also gives moments, small or large, to many metals that have no magnetic order."], "caution": "Some of these results are doubtful; see the notes after them.", "structure": {"cell": {"a": 14.362, "b": 8.489, "c": 8.377, "beta": 92.15}, "sites": [["Ba", "4i", 0.2011, 0, 0.8925], ["Ba", "4i", 0.2703, 0, 0.4138], ["Ba", "8j", 0.0255, 0.243, 0.2547], ["Ni", "4i", 0.077, 0, 0.5375], ["Rh", "2a", 0, 0, 0]], "relaxed_in": "r²SCAN+rVV10", "starting_structure": "a calculated one from the Alexandria database"}, "values": {"magnetic_order": "antiferromagnetic", "kind_of_order_is_decided_in_this_method": false, "net_moment_μB_per_formula_unit": 0.0, "list_of_orders": [{"order": "the ground state's order (spins opposed in none of the Ni–Ni pairs at 6.59 Å and all at 8.14 Å)", "energy_meV_per_magnetic_atom": -5.6}, {"order": "parallel spins", "energy_meV_per_magnetic_atom": 0}, {"order": "spins opposed in half of the Ni–Ni pairs at 6.59 Å and none at 8.14 Å", "energy_meV_per_magnetic_atom": 3.0}, {"order": "parallel spins (0.1 μB on Ni)", "energy_meV_per_magnetic_atom": 4.0}]}, "ground_state": {"method": "r²SCAN+rVV10", "program": "dft", "energy_above_hull_meV_per_atom": 96}, "notes_on_the_results": {"notes": ["By their coarse meshes of k-points, the list's energies can be several meV off.", "The magnetic order is undecided, since the lowest states are too close to rank with confidence. One of them has a net moment of 1.1 μB per formula unit, and the values are for another. Spins are parallel out to 6.58 Å, and opposed in all of the Ni–Ni pairs at 8.14 Å and in none at 8.34 Å.", "This is the lowest state found from 13 collinear starts. The list's distances and energies, per Ni, are from rougher runs with fewer k-points, on the structure relaxed from parallel spins. With the two compared states relaxed and with the full k-points, this state lies 4.0 meV per Ni below parallel spins. The list leaves out further states, from +14.0 up."]}}